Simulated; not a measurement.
{"formula": "Na3CrPu2Te6", "space_group": "C2/m", "property": "effective masses", "method": {"name": "r²SCAN+rVV10 without spin–orbit coupling or phonons, as the bare bands' conductivity masses, averaged over each edge's carriers at 300 K", "program": "The DFT code and BoltzTraP2 26.3.1", "known_error": "Our tests don't cover masses that fail their checks, or that are from a gap under 0.1 eV."}, "notes": ["In reality an actinide's 5f bands are much changed by spin–orbit coupling and by correlation, which are left out, so the figures for any edge that is made of them are only a rough guide.", "The remaining notes are on the crystal's structure and ground state.", "A partly filled 5f shell has several states in r²SCAN, and a calculation can end in one that is up to 0.1 eV per atom above the lowest, with another gap and another ranking of the magnetic orders. In our tests, r²SCAN's volumes for metals with moments on plutonium ran from 6% too small to 10% too large.", "The ground state's moments on plutonium are the spins alone, without the orbital moments that spin–orbit coupling brings. The real moments on plutonium, and their order, may be quite different, and in many such metals they vanish.", "r²SCAN+rVV10 can choose the wrong magnetic order, or give one to a crystal that really has none."], "caution": "Some of these results are doubtful; see the notes after them.", "structure": {"cell": {"a": 7.519, "b": 13.228, "c": 7.763, "beta": 109.35}, "sites": [["Na", "2a", 0, 0, 0], ["Na", "4g", 0, 0.3252, 0], ["Cr", "2d", 0, 0.5, 0.5], ["Pu", "4h", 0, 0.1647, 0.5], ["Te", "4i", 0.2721, 0, 0.7299], ["Te", "8j", 0.2274, 0.3475, 0.7263]], "relaxed_in": "r²SCAN+rVV10", "starting_structure": "a calculated one from the Alexandria database"}, "values": {"electron_mass_mₑ": null, "hole_mass_mₑ": null}, "ground_state": {"method": "r²SCAN+rVV10", "program": "dft", "energy_above_hull_meV_per_atom": 41, "magnetic_order": "ferromagnetic", "kind_of_order_is_decided_in_this_method": false}, "notes_on_the_results": {"notes": ["Carrier masses, by BoltzTraP2 on the DFT code's bands in r²SCAN+rVV10 without spin–orbit coupling, whose gap is 0.05 eV. They are averaged over the carriers in all of a band edge's valleys at 300 K, with one relaxation time. Below, k is in the reciprocal axes of the conventional cell. The figures in these notes are only a guide, and aren't given as values.", "Electrons, whose edge lies at the zone-boundary point k = (0, 1, 0.5): 2.01 mₑ at 9° from the normal to the bc plane, 3.20 along b and 5.16 at 9° from c, with a harmonic mean of 2.99. Their density-of-states mass, that of one band with both spins which would hold as many carriers as all their valleys do, is 3.48 mₑ. At the edge's own wavevector, the next band of its spin lies 0.20 eV higher. Among the states within 0.1 eV of the edge, that vertical distance falls to zero. The other spin's edge lies about 1.22 eV higher.", "Holes, whose edge lies at Γ: 0.18 mₑ along b, 0.39 along a and 4.18 normal to the ab plane, with a harmonic mean of 0.36. Their density-of-states mass, that of one band with both spins which would hold as many carriers as all their valleys do, is 0.35 mₑ. At the edge's own wavevector, the next band of its spin lies 0.62 eV lower. Among the states within 0.1 eV of the edge, that vertical distance falls to about 0.52 eV. The other spin's edge lies about 0.81 eV lower.", "With a gap under 0.1 eV the masses are unsure, since a slight error in the levels could close it, or change a light mass greatly.", "The remaining notes are on the crystal's structure and ground state.", "The magnetic order is undecided, since the lowest states are too close to rank with confidence.", "Calculated moments can open a gap as narrow as this crystal's in one that is really a metal, as r²SCAN's do in TaSe₂, though a real gap may also be wider."]}, "run_times": {"this_property": ["r²SCAN+rVV10 single point with band energies, 6 runs (12 atoms, 294 k-points, spin-polarised): from 3.2 min (bands at 144 k-points) to 6.2 min (bands at 320 k-points) on 16 vCPUs (Intel Xeon), summing to 29 min.", "BoltzTraP2, band interpolation and Boltzmann transport (12 atoms, 6 bands, 708 irreducible k-points): 26 s on 4 vCPUs (Intel Xeon).", "Together these used 7.8 vCPU-hours."]}}